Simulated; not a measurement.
{"series": "The Σ25 (534)[11-2] symmetric tilt boundary in fcc crystals", "what_changes": "the crystal", "about": "These values are gathered from the members' own records, and the series may have further members that aren't given here. A pair of members is compared in the methods that have both. The methods disagree on it if two put it in opposite orders, each by more than any stated margin, and it's otherwise too close to tell if one is within that margin. Signs are counted likewise. A percentage is null where the mean size is within the margin. Agreement between methods doesn't show that they're right.", "quantities": [{"quantity": "the boundary's energy, in J/m²", "methods_and_checks": ["DFT at 0 K in the DFT code, on the lowest form that a search with potentials found, but for any that was set aside. r²SCAN relaxed it, and PBEsol and RPBE are single points, scaled to their own bulk volumes. The parted faces keep the boundary's repeat, with no larger reconstruction, and may keep part of the boundary. This sort missed its lab check, of clean boundaries in metals. The median of three of our higher-energy boundaries stood for a polycrystal. The energies were measured hot, and ours are at 0 K. Works of separation are unchecked."], "members": [{"member": "Al", "r²SCAN": 0.608, "PBEsol": 0.525, "RPBE": 0.463}, {"member": "Cu", "r²SCAN": 0.879, "PBEsol": 0.924, "RPBE": 0.715}, {"member": "Ir", "r²SCAN": 1.595, "PBEsol": 1.715, "RPBE": 1.448}, {"member": "Rh", "r²SCAN": 1.33, "PBEsol": 1.465, "RPBE": 1.193}], "agreement": {"margin": 0.02, "all methods": {"on_each_member's_sign": {"agree": 4, "disagree": 0}, "on_each_pair's_order": {"agree": 6, "disagree": 0}}, "PBEsol against r²SCAN": {"on_each_member's_sign": {"agree": 4, "disagree": 0}, "on_each_pair's_order": {"agree": 6, "disagree": 0}, "mean_difference": 0.0543, "mean_absolute_difference_as_percent_of_the_mean_size": 8.7, "mean_absolute_difference_in_changes_between_members_as_percent_of_their_mean_size": 21.4}, "RPBE against r²SCAN": {"on_each_member's_sign": {"agree": 4, "disagree": 0}, "on_each_pair's_order": {"agree": 6, "disagree": 0}, "mean_difference": -0.148, "mean_absolute_difference_as_percent_of_the_mean_size": 13.4, "mean_absolute_difference_in_changes_between_members_as_percent_of_their_mean_size": 2.4}}}, {"quantity": "the work of separation, in J/m²", "methods_and_checks": ["DFT at 0 K in the DFT code, on the lowest form that a search with potentials found, but for any that was set aside. r²SCAN relaxed it, and PBEsol and RPBE are single points, scaled to their own bulk volumes. The parted faces keep the boundary's repeat, with no larger reconstruction, and may keep part of the boundary. This sort missed its lab check, of clean boundaries in metals. The median of three of our higher-energy boundaries stood for a polycrystal. The energies were measured hot, and ours are at 0 K. Works of separation are unchecked."], "members": [{"member": "Al", "r²SCAN": 1.47, "PBEsol": 1.63, "RPBE": 1.21}, {"member": "Cu", "r²SCAN": 2.63, "PBEsol": 2.76, "RPBE": 1.81}, {"member": "Ir", "r²SCAN": 4.15, "PBEsol": 4.41, "RPBE": 3.33}, {"member": "Rh", "r²SCAN": 3.72, "PBEsol": 4.03, "RPBE": 2.9}], "agreement": {"margin": 0.04, "all methods": {"on_each_member's_sign": {"agree": 4, "disagree": 0}, "on_each_pair's_order": {"agree": 6, "disagree": 0}}, "PBEsol against r²SCAN": {"on_each_member's_sign": {"agree": 4, "disagree": 0}, "on_each_pair's_order": {"agree": 6, "disagree": 0}, "mean_difference": 0.215, "mean_absolute_difference_as_percent_of_the_mean_size": 7.2, "mean_absolute_difference_in_changes_between_members_as_percent_of_their_mean_size": 7.0}, "RPBE against r²SCAN": {"on_each_member's_sign": {"agree": 4, "disagree": 0}, "on_each_pair's_order": {"agree": 6, "disagree": 0}, "mean_difference": -0.68, "mean_absolute_difference_as_percent_of_the_mean_size": 22.7, "mean_absolute_difference_in_changes_between_members_as_percent_of_their_mean_size": 18.4}}}, {"quantity": "the excess volume, in Å³/Å²", "methods_and_checks": ["DFT at 0 K in the DFT code, on the lowest form that a search with potentials found, but for any that was set aside. r²SCAN relaxed it, and PBEsol and RPBE are single points, scaled to their own bulk volumes. The parted faces keep the boundary's repeat, with no larger reconstruction, and may keep part of the boundary. This sort missed its lab check, of clean boundaries in metals. The median of three of our higher-energy boundaries stood for a polycrystal. The energies were measured hot, and ours are at 0 K. Works of separation are unchecked."], "members": [{"member": "Al", "r²SCAN": 0.4}, {"member": "Cu", "r²SCAN": 0.25}, {"member": "Ir", "r²SCAN": 0.3}, {"member": "Rh", "r²SCAN": 0.25}]}]}